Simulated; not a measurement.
{"formula": "TiCoCuIn", "space_group": "F-43m", "property": "magnetocrystalline anisotropy and orbital moments", "method": {"name": "r²SCAN with spin–orbit coupling, in the projected form, by second variation, summed by tetrahedra", "program": "dft", "known_error": "On 20 ferromagnetic metals in our tests, given their measured structures and orders, it had the measured easy direction for 16 and the anisotropy constant within a factor of two for 10, but another order can reverse its sign. r²SCAN has no unique form for spins that can tilt. On 60 random magnets with small cells, in the DFT code but with smearing, older PAW data and coarser k-meshes, the spin–orbit part in its multicollinear form, which we trust less, differed from the projected form's by a median of 21%, and had the other sign for 6. In the projected form, second variation came within 10% of self-consistent runs for 56 of the 58 of those that had both."}, "notes": ["In the calculated order, spins are opposed in half of the Co–Co pairs at 4.35 Å and in all at 6.16 Å. The real crystal's pattern can be another.", "The anisotropy is for 0 K, and includes the dipolar energy. We haven't tested the orbital moments against measurements.", "The remaining notes are on the crystal's structure and ground state.", "r²SCAN puts the magnetic metals Cr, Fe and Co too low in energy beside many of their compounds, so one that has been made can seem unstable, most of all where that element is among its competing phases.", "r²SCAN can give a metal moments that are too large, or that the real one lacks, and can choose the wrong order."], "caution": "The crystal's structure or ground state is in some doubt; see the notes after the results.", "structure": {"cell": {"a": 6.157}, "sites": [["Ti", "4a", 0, 0, 0], ["Co", "4c", 0.25, 0.25, 0.25], ["Cu", "4d", 0.75, 0.75, 0.75], ["In", "4b", 0.5, 0.5, 0.5]], "relaxed_in": "r²SCAN", "starting_structure": "a calculated one from the Open Quantum Materials Database"}, "values": {"anisotropy_constant_MJ_per_m3": 0.04, "anisotropy_energy_meV_per_magnetic_atom": 0.015, "easy_axis": "[1 −1 1]", "direction_is_clear_of_the_k_point_error": true, "orbital_moments_μB": {"spins along [1 −1 1]": {"Ti": -0.014, "Co": 0.06}, "spins along [110]": {"Ti": -0.001, "Co": 0.063}}}, "ground_state": {"method": "r²SCAN", "program": "dft", "energy_above_hull_meV_per_atom": 62, "magnetic_order": "antiferromagnetic"}, "notes_on_the_results": {"notes": ["Spin–orbit coupling is added to the collinear state by second variation. In r²SCAN the spin moments within atomic spheres are Ti ±0.07, Co ±1.58 μB.", "The easy axis is [1 −1 1]. Spins at right angles to it, along [110], cost 0.0145 meV per magnetic atom more, so K = 0.0398 MJ/m³, to within about 0.0103 from the k-points and how they are summed. The order has less symmetry than the crystal, and this is for the domain whose spins are reversed by the shortest step along [101] and kept by that along [011].", "In meV per magnetic atom, the energy along [110] less that along [1 −1 1] is made of +0.0307 from spin–orbit coupling in second variation with smearing, −0.0075 from removing the smearing and −0.0087 from the dipolar fields between the atoms (without a sample's shape). Half the change in each element's spin–orbit energy is Ti −0.0087, Co +0.0084, Cu +0.0065, In +0.0241. That splits what two elements cause together equally between them, and would add up to the first part if second order were exact.", "Orbital moments are means over a site's atoms, projected on orthogonalised (Löwdin) atomic orbitals, in second variation, and positive where parallel to the atom's spin.", "The dipolar part is summed over the spin density of the run without spin–orbit coupling. It leaves out each atom's field on itself, taking an atom to be all the points that lie nearest to it. With touching spheres as the atoms, it would be −0.0091 meV per magnetic atom, in place of −0.0087.", "In its projected form, r²SCAN sees the spin density only along the direction that is being tested, so a tilt of the spins away from that direction has no exchange field.", "The finest k-mesh has 3,136 points. The directions' energies are summed on it by tetrahedra, which have no smearing but converge more slowly with the k-mesh. The density, the spin and orbital moments and the elements' shares have a Gaussian smearing of 0.1 eV. The PAW data and the cutoff, of 561 eV, are the defaults of the DFT code.", "The remaining notes are on the crystal's structure and ground state.", "In its magnetic order, a distortion shifts atoms by up to 0.01 Å, which is averaged out in the structure that is given."]}, "run_times": {"this_property": ["r²SCAN single point (8 atoms, 392 k-points, spin-polarised): 46 s on 4 vCPUs (Intel Xeon).", "NumPy and SciPy, dipolar sum over the spin density: 6 s on 4 vCPUs (Intel Xeon).", "r²SCAN single point with force-theorem magnetic anisotropy, continued from the converged state, 2 runs (8 atoms, 392 k-points, spin-polarised): 4.0 min and 8.2 min (3,136-point k-mesh for the non-self-consistent bands) on 4 vCPUs (Intel Xeon).", "Together these used 52 vCPU-minutes."]}}